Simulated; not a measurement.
{"formula": "CrGeNbO6", "space_group": "P4_2nm", "property": "orbital make-up of the electronic states", "method": {"name": "r²SCAN+U (U = 1 eV on Cr), with Löwdin's projections of the states", "program": "our DFT code", "known_error": "In our tests on eleven compounds of Cr to Ni, VASP's U, which acts on other orbitals than our DFT code's, gave the d states 1 to 9 points more of the valence edge, in one made the lowest empty state another band's, and moved the d states' centre up by up to 0.4 eV and the anion's p down by up to 0.6 in the five where those were compared, while another choice of orbitals often changes a share by 10 to 60% of itself."}, "notes": ["Our DFT code projects the states on free atoms' orbitals, made orthogonal by Löwdin's method, and our own script averages over energy, so counts and shares are approximate.", "A shell's centre is the mean energy of the middle 80% of its filled states, over all its element's atoms, and its marks are the means around their 10% and 90% points. Its count includes its share of the bonds, so a formally empty shell has one too.", "What a shell has below the lowest energy that is counted, as in the 2s bands of N, O and F, is left out, so its count can be short.", "Energies are from the valence-band top, and states are counted down to −12 eV, or −17 for Ge 4s. A shell may have gaps between its marks, so its centre is a mean and needn't be a level. Weight in a distant band can pull a mark far out, and the centre too.", "The U lowers the filled states of the shell that it acts on and raises the empty ones, so these figures depend on its size.", "The shares of the highest filled and the lowest empty state are means over any states that are degenerate with them. Those within 0.3 eV can differ, since a flatter band nearby can outweigh that state.", "The rest of the states lies in shells that aren't named, such as most elements' outer s, or in no orbital, as between the atoms. Most metals' empty p shells aren't projected on, so their neighbours' counts and shares take in part of that weight.", "The remaining notes are on the crystal's structure and ground state.", "In our tests on oxides, the gap in r²SCAN with a U missed measured ones by 0.5 eV on average, and was about as often too wide as too narrow.", "r²SCAN+U can choose the wrong magnetic order, or give one to a crystal that really has none."], "values": {"filled_shells": {"Cr 3d": {"electrons_per_atom": 4.0, "centre_eV": -2.27, "lower_mark_eV": -5.3, "upper_mark_eV": -0.3}, "Ge 4s": {"electrons_per_atom": 0.6, "centre_eV": -8.4, "lower_mark_eV": -8.7, "upper_mark_eV": -5.0}, "Ge 4p": {"electrons_per_atom": 0.9, "centre_eV": -5.64, "lower_mark_eV": -6.7, "upper_mark_eV": -3.1}, "Nb 4d": {"electrons_per_atom": 2.4, "centre_eV": -4.66, "lower_mark_eV": -6.9, "upper_mark_eV": -2.3}, "O 2p": {"electrons_per_atom": 4.9, "centre_eV": -3.46, "lower_mark_eV": -6.4, "upper_mark_eV": -1.4}}, "shares_within_0.3_eV_of_the_valence_band_top_percent": {"Cr 3d": 50, "O 2p": 46, "Nb 4d": 2, "the rest": 2}, "shares_within_0.3_eV_of_the_conduction_band_bottom_percent": {"Nb 4d": 58, "Cr 3d": 16, "O 2p": 14, "Ge 4s": 8, "Ge 4p": 1, "the rest": 3}, "shares_of_the_highest_filled_state_percent": {"O 2p": 52, "Cr 3d": 46, "Nb 4d": 1, "the rest": 1}, "shares_of_the_lowest_empty_state_percent": {"Nb 4d": 61, "Cr 3d": 13, "O 2p": 12, "Ge 4s": 10, "the rest": 3}}, "structure": {"cell": {"a": 4.577, "c": 8.903}, "sites": [["Cr", "2a", 0, 0, 0], ["Ge", "2a", 0, 0, 0.3323], ["Nb", "2a", 0, 0, 0.6701], ["O", "4c", 0.1901, 0.1901, 0.1723], ["O", "4c", 0.1913, 0.1913, 0.4929], ["O", "4c", 0.2053, 0.2053, 0.8294]], "relaxed_in": "r²SCAN+U (U = 1 eV on Cr)", "starting_structure": "a calculated one from the Alexandria database"}, "ground_state": {"method": "r²SCAN+U", "program": "our DFT code", "energy_above_hull_meV_per_atom": 22, "magnetic_order": "antiferromagnetic"}, "run_times": {"this_property": ["Our DFT code, r²SCAN+U single point with density of states (18 atoms, 108 k-points, 1,008-point k-mesh for the density of states, spin-polarised): 68 s on 16 vCPUs (AMD EPYC)."]}}